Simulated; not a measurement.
{"formula": "SrMgRu2Ge2", "space_group": "P4mm", "property": "electric field gradients and quadrupole couplings", "method": {"name": "r²SCAN", "program": "dft", "known_error": "In our tests on 74 crystals, 83 quadrupole couplings of various elements lay typically 10% from the measured ones, and within 25% four times in five, though small ones can be far off."}, "notes": ["The gradients are for atoms at rest. Vzz is the tensor's principal value of largest size. A coupling is the size of eQVzz/h, for the isotope's tabulated quadrupole moment Q (Stone, IAEA, INDC(NDS)-0833, 2021). A site's number counts its element's sites in the structure's order."], "caution": "Some of these results are doubtful; see the notes after them.", "values": {"sites": {"Sr": {"Vzz_1e21_V_per_m2": -4.47, "asymmetry": 0.0, "isotope": "87Sr", "quadrupole_coupling_size_MHz": 32.9, "highest_NQR_line_MHz": 5.49}, "Mg": {"Vzz_1e21_V_per_m2": -0.24, "asymmetry": 0.0, "Vzz_axis": "along c (towards a neighbouring Ge)", "isotope": "25Mg", "quadrupole_coupling_size_MHz": 1.16, "highest_NQR_line_MHz": 0.349}, "Ru": {"Vzz_1e21_V_per_m2": 6.35, "asymmetry": 0.36, "isotope": "101Ru", "quadrupole_coupling_size_MHz": 70.6, "highest_NQR_line_MHz": 20.7}, "Ge1": {"Vzz_1e21_V_per_m2": 3.68, "asymmetry": 0.0, "isotope": "73Ge", "quadrupole_coupling_size_MHz": 17.4, "highest_NQR_line_MHz": 2.9}, "Ge2": {"Vzz_1e21_V_per_m2": 3.96, "asymmetry": 0.0, "isotope": "73Ge", "quadrupole_coupling_size_MHz": 18.8, "highest_NQR_line_MHz": 3.13}}}, "structure": {"cell": {"a": 4.308, "c": 6.589}, "sites": [["Sr", "1a", 0, 0, 0], ["Mg", "1b", 0.5, 0.5, 0.3714], ["Ru", "2c", 0.5, 0, 0.645], ["Ge", "1a", 0, 0, 0.4774], ["Ge", "1b", 0.5, 0.5, 0.8409]], "relaxed_in": "r²SCAN", "starting_structure": "a calculated one from the Open Quantum Materials Database"}, "ground_state": {"method": "r²SCAN", "program": "dft", "energy_above_hull_meV_per_atom": 53, "magnetic_order": "none"}, "notes_on_the_results": {"notes": ["At Sr, Ru, Ge1 and Ge2, a coarser mesh of k-points may change the gradient by up to a quarter, or by 0.04 × 10²¹ V/m² where it is small."]}, "run_times": {"this_property": ["r²SCAN single point with electric field gradients (6 atoms, 3,136 k-points): 11 s on 16 vCPUs (AMD EPYC).", "r²SCAN single point with electric field gradients (6 atoms, 1,536 k-points): 27 s on 4 vCPUs (Intel Xeon).", "Together these used 4.7 vCPU-minutes."]}}